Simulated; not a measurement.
{"formula": "SiP2S6", "space_group": "R3", "property": "orbital make-up of the electronic states", "method": {"name": "r²SCAN+rVV10, with Löwdin's projections of the states", "program": "our DFT code", "known_error": "In our tests on 61 crystals, our DFT code and VASP agreed within 0.05 eV on a centre and 1 point on a share nine times in ten, but another choice of orbitals often changes a share by 10 to 60% of itself, and typically moves a centre by 0.1 eV, or by 0.3 for an early metal's d and 0.7 for a metal's p."}, "notes": ["Our DFT code projects the states on free atoms' orbitals, made orthogonal by Löwdin's method, and our own script averages over energy, so counts and shares are approximate.", "A shell's centre is the mean energy of the middle 80% of its filled states, over all its element's atoms, and its marks are the means around their 10% and 90% points. Its count includes its share of the bonds, so a formally empty shell has one too.", "Energies are from the valence-band top, and states are counted down to −17 eV. A shell may have gaps between its marks, so its centre is a mean and needn't be a level. Weight in a distant band can pull a mark far out, and the centre too.", "The shares of the highest filled and the lowest empty state are means over any states that are degenerate with them. Those within 0.3 eV can differ, since a flatter band nearby can outweigh that state.", "The remaining notes are on the crystal's structure and ground state.", "The gap in r²SCAN+rVV10 is typically 20 to 30% too narrow, by our tests."], "caution": "Some of these results are doubtful; see the notes after them.", "values": {"filled_shells": {"Si 3p": {"electrons_per_atom": 2.2, "centre_eV": null, "lower_mark_eV": null, "upper_mark_eV": -2.4}, "P 3p": {"electrons_per_atom": 2.9, "centre_eV": null, "lower_mark_eV": null, "upper_mark_eV": -2.3}, "S 3p": {"electrons_per_atom": 4.4, "centre_eV": -2.68, "lower_mark_eV": -7.0, "upper_mark_eV": -0.5}}, "shares_within_0.3_eV_of_the_valence_band_top_percent": {"S 3p": 91, "P 3p": 3, "the rest": 5}, "shares_within_0.3_eV_of_the_conduction_band_bottom_percent": {"S 3p": 45, "P 3p": 8, "the rest": 47}, "shares_of_the_highest_filled_state_percent": {"S 3p": 92, "P 3p": 3, "the rest": 4}, "shares_of_the_lowest_empty_state_percent": {"S 3p": 41, "P 3p": 2, "the rest": 57}}, "structure": {"cell": {"a": 5.808, "c": 18.972}, "sites": [["Si", "3a", 0, 0, 0], ["P", "3a", 0, 0, 0.276], ["P", "3a", 0, 0, 0.3897], ["S", "9b", 0.0093, 0.3102, 0.0811], ["S", "9b", 0.0088, 0.6999, 0.9186]], "relaxed_in": "r²SCAN+rVV10", "starting_structure": "a calculated one from the Alexandria database"}, "ground_state": {"method": "r²SCAN+rVV10", "program": "our DFT code", "energy_above_hull_meV_per_atom": 41, "magnetic_order": "none"}, "notes_on_the_results": {"notes": ["Part of Si 3p lies far down, among the s bands, which pull its lower mark down to −13.9 eV, and can pull its centre too, which comes out at −6.76 eV, so neither is given as a value.", "Part of P 3p lies far down, among the s bands, which pull its lower mark down to −13.6 eV, and can pull its centre too, which comes out at −7.15 eV, so neither is given as a value.", "The rest of the states lies in shells that aren't named, such as most elements' outer s, or in no orbital, as between the atoms. At the conduction-band bottom it is so large that the named shells are a poor description."]}, "run_times": {"this_property": ["Our DFT code, r²SCAN+rVV10 single point with density of states (9 atoms, 5×5×5 k-mesh, 12×12×12 k-mesh for the density of states): 26 s on 16 vCPUs (AMD EPYC)."]}}